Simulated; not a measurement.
{"formula": "Co3Fe4(PO4)6", "space_group": "P-1", "property": "magnetic ground state among collinear orders", "method": {"name": "r²SCAN+U (U = 2.3 eV on Co and 2.5 eV on Fe)", "program": "dft", "known_error": "On oxides and halides with a U in our tests, it told rightly whether a magnet has a net moment or is an antiferromagnet in 158 of 184, missed measured ordered moments by 0.3 μB on average, and gave an order to 10 of 11 that really have none. Its competing phases and elements may have used one too. Put on one zero, their energies agreed within 0.13 meV per atom in nine of ten, but about one magnetic run in fifty ended in another state."}, "notes": ["The moments are spins alone, and a site's is that within a sphere whose radius is about 0.4 of its atom's shortest bond.", "A label such as Co1 counts that element's sites, in the structure's order.", "In our tests on oxides, the gap in r²SCAN with a U missed measured ones by 0.5 eV on average, and was about as often too wide as too narrow."], "caution": "Some of these results are doubtful; see the notes after them.", "structure": {"cell": {"a": 6.354, "b": 7.927, "c": 9.314, "alpha": 104.48, "beta": 108.65, "gamma": 101.6}, "sites": [["Co", "1a", 0, 0, 0], ["Co", "2i", 0.2931, 0.8099, 0.2895], ["Fe", "2i", 0.0469, 0.7243, 0.5281], ["Fe", "2i", 0.3827, 0.4515, 0.1144], ["P", "2i", 0.0899, 0.5919, 0.8317], ["P", "2i", 0.2264, 0.1483, 0.7709], ["P", "2i", 0.3927, 0.2253, 0.3681], ["O", "2i", 0.0157, 0.1892, 0.6614], ["O", "2i", 0.0616, 0.5479, 0.6526], ["O", "2i", 0.1095, 0.7847, 0.9152], ["O", "2i", 0.1246, 0.5391, 0.1629], ["O", "2i", 0.2108, 0.9498, 0.7078], ["O", "2i", 0.2267, 0.1979, 0.9438], ["O", "2i", 0.2483, 0.2737, 0.4648], ["O", "2i", 0.2657, 0.0355, 0.2349], ["O", "2i", 0.309, 0.538, 0.9148], ["O", "2i", 0.373, 0.7746, 0.51], ["O", "2i", 0.4475, 0.3657, 0.2888], ["O", "2i", 0.4555, 0.2671, 0.7751]], "relaxed_in": "r²SCAN+U (U = 2.3 eV on Co and 2.5 eV on Fe)", "starting_structure": "a measured one from the Crystallography Open Database"}, "values": {"magnetic_order": "antiferromagnetic", "kind_of_order_is_decided_in_this_method": true, "net_moment_μB_per_formula_unit": 0.0, "site_moments_μB": {"Co1": [2.64, -2.64], "Co2": [2.58, -2.58], "Fe1": [3.97, -3.97], "Fe2": [3.93, -3.93], "O1": [0.05, -0.05], "O4": [0.03, -0.03], "O5": [0.08, -0.08], "O6": [0.05, -0.05], "O7": [0.09, -0.09], "O9": [0.11, -0.11], "O11": [0.11, -0.11]}, "list_of_orders": [{"order": "the ground state's order (spins opposed in none of the Fe2–Fe2 pairs at 3.12 Å, all of the Co2–Fe2 pairs at 3.15 Å, all of the Co2–Fe1 pairs at 3.22 Å, all of the Fe1–Fe1 pairs at 3.35 Å and all of the Co1–Fe2 pairs at 3.58 Å)", "energy_meV_per_magnetic_atom": -14.5}, {"order": "spins opposed in none of the Fe2–Fe2 pairs at 3.12 Å, none of the Co2–Fe2 pairs at 3.15 Å, none of the Co2–Fe1 pairs at 3.22 Å, all of the Fe1–Fe1 pairs at 3.35 Å and none of the Co1–Fe2 pairs at 3.58 Å", "energy_meV_per_magnetic_atom": -14.2}, {"order": "spins opposed in all of the Fe2–Fe2 pairs at 3.12 Å, all of the Co2–Fe2 pairs at 3.15 Å, all of the Co2–Fe1 pairs at 3.22 Å, all of the Fe1–Fe1 pairs at 3.35 Å and all of the Co1–Fe2 pairs at 3.58 Å", "energy_meV_per_magnetic_atom": -13.7}, {"order": "Co opposed to Fe (spins opposed in none of the Fe2–Fe2 pairs at 3.12 Å, all of the Co2–Fe2 pairs at 3.15 Å, all of the Co2–Fe1 pairs at 3.22 Å, none of the Fe1–Fe1 pairs at 3.35 Å and all of the Co1–Fe2 pairs at 3.58 Å)", "energy_meV_per_magnetic_atom": -5.0}, {"order": "parallel spins", "energy_meV_per_magnetic_atom": 0}]}, "ground_state": {"method": "r²SCAN+U", "program": "dft", "energy_above_hull_meV_per_atom": 0}, "notes_on_the_results": {"notes": ["By their coarse meshes of k-points, the list's energies can be several meV off.", "Spins are parallel out to 3.12 Å, and opposed in all of the Co2–Fe2 pairs at 3.16 Å and in all of the Co2–Fe1 pairs at 3.22 Å.", "This is the lowest state found from 49 collinear starts. The list's distances and energies, per Co or Fe atom, are from rougher runs with fewer k-points, on the structure relaxed from parallel spins. With the two compared states relaxed and with the full k-points, this state lies 14.8 meV per Co or Fe atom below parallel spins. The list leaves out further states, from −13.1 up.", "The electrons with a U may settle in several states, and this is the lowest that a search found in this cell."]}}